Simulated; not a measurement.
{"formula": "CsNiP3O9", "space_group": "R3", "property": "magnetic ordering temperature, exchange couplings and magnons", "method": {"name": "r²SCAN+U (U = 2.4 eV on Ni) fit to collinear orders' energies, with a classical Monte Carlo", "program": "The DFT code and UppASD 6.0.2", "known_error": "On oxides and fluorides with a U it was mostly too low, and came within a quarter of the measured ordering temperature for 7 of 9 in our first test but only 1 of 11 in a second, where it gave 0.1 to 2 times the measured one, and it was far too high for a ferromagnetic iodide."}, "notes": ["The couplings are from the energies of collinear orders, with the relaxed crystal held. 6 runs were made, in cells of up to 28 atoms. The k-meshes have 24 to 27 points.", "They are fitted to E = −Σ J e·e over pairs of unit vectors, so a positive J favours parallel spins. There are 3 couplings, out to 7.7 Å, which take in those of longer bonds. They have as many terms as there are energies, so nothing tests the fit.", "The magnons are from linear spin-wave theory without anisotropy.", "The Curie–Weiss temperature is much rougher than an ordering temperature, and can have the wrong sign where couplings compete.", "A coupling's neighbours are the number of such pairs that an atom of its first site has, on average.", "With the same couplings, quantum spins S would have mean-field and Curie–Weiss temperatures (S + 1)/S times as large as these classical ones.", "With a U the couplings and magnons may still be too strong. Classical spins order too low, which can hide that in the temperature.", "The remaining notes are on the crystal's structure and ground state.", "In our tests on oxides of divalent Mn or Ni, the gap in r²SCAN with a U was mostly too narrow, by up to 1.8 eV.", "r²SCAN+U can choose the wrong magnetic order, or give one to a crystal that really has none."], "caution": "The crystal's structure or ground state is in some doubt; see the notes after the results.", "structure": {"cell": {"a": 10.252, "c": 7.43}, "sites": [["Cs", "3a", 0, 0, 0], ["Ni", "3a", 0, 0, 0.4993], ["P", "9b", 0.095, 0.7595, 0.3389], ["O", "9b", 0.0122, 0.6606, 0.5153], ["O", "9b", 0.0913, 0.9024, 0.3399], ["O", "9b", 0.1896, 0.0914, 0.6576]], "relaxed_in": "r²SCAN+U (U = 2.4 eV on Ni)", "starting_structure": "a calculated one from the Open Quantum Materials Database"}, "values": {"neel_temperature_K": 1.9, "mean_field_temperature_K": 2.8, "curie_weiss_temperature_K": -3.5, "model_keeps_the_order": true, "magnon_bandwidth_meV": 0.75, "fastest_magnon_speed_km_per_s": 0.49, "slowest_magnon_speed_km_per_s": 0.23, "mean_spins_with_what_they_induce_μB": {"Ni": 2.0}, "chief_couplings": [{"pair": "Ni–Ni", "distance_Å": 6.42, "neighbours": 6, "spins": "opposed", "J_meV": -0.14}, {"pair": "Ni–Ni", "distance_Å": 7.43, "neighbours": 2, "spins": "opposed", "J_meV": 0.0}, {"pair": "Ni–Ni", "distance_Å": 7.72, "neighbours": 6, "spins": "parallel", "J_meV": -0.02}]}, "ground_state": {"method": "r²SCAN+U", "program": "dft", "energy_above_hull_meV_per_atom": 0, "magnetic_order": "antiferromagnetic"}, "notes_on_the_results": {"notes": ["All of one atom's couplings add up to: Ni +0.72 meV. In such a sum each counts as positive where it favours this order. In the model, parallel spins lie 0.81 meV per spin above this order, with the structure held.", "In the model this order is stable against every small turn, so no spiral, canting or other order lies lower.", "The remaining notes are on the crystal's structure and ground state.", "The crystal's relaxation moved far from the starting structure."]}, "run_times": {"this_property": ["r²SCAN+U single point, 6 runs (28 atoms, spin-polarised): from 13 s (3×3×3 k-mesh) to 25 s (24 k-points) on 16 vCPUs (Intel Xeon), summing to 1.9 min.", "UppASD, classical Heisenberg Monte Carlo temperature scan with the model's ground state and spin waves (2 spins and 14 couplings per cell, supercells of some thousands of spins): 24 s on 16 vCPUs (AMD EPYC).", "Together these used 37 vCPU-minutes."]}}